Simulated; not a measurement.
{"formula": "TiCo6As4", "space_group": "P-6m2", "property": "plasma frequency and Fermi velocity", "method": {"name": "r²SCAN", "program": "The DFT code and BoltzTraP2 26.3.1", "known_error": "In our tests on 28 metals, its plasma frequencies missed the measured ones by 13% in the median and were mostly too high, most of all in the magnets Fe and FeSn, at 1.7 and 2.6 times the measured."}, "notes": ["BoltzTraP2 interpolated the bands from 140 irreducible k-points. The sums over the Fermi surface are at 300 K, without spin–orbit coupling. The plasma frequency is Drude's, unscreened. All electrons are taken to have one mean free path λ, which isn't calculated. Correlations that make electrons heavier are left out.", "These are the figures of the magnetic order that is given, and can change much with that order.", "The remaining notes are on the crystal's structure and ground state.", "r²SCAN puts the magnetic metals Cr, Fe and Co too low in energy beside many of their compounds, so one that has been made can seem unstable, most of all where that element is among its competing phases.", "r²SCAN can give a metal moments that are too large, or that the real one lacks, and can choose the wrong order."], "structure": {"cell": {"a": 6.755, "c": 3.508}, "sites": [["Ti", "1a", 0, 0, 0], ["Co", "3j", 0.5353, 0.4647, 0], ["Co", "3k", 0.2, 0.8, 0.5], ["As", "1c", "1/3", "2/3", 0], ["As", "3k", 0.8172, 0.1828, 0.5]], "relaxed_in": "r²SCAN", "starting_structure": "a calculated one from the Alexandria database"}, "values": {"plasma_frequency_eV": 1.84, "rms_fermi_velocity_1e5_m_per_s": 2.11, "resistivity_times_mean_free_path_1e-16_ohm_m2": 34.2, "lowest_plasma_frequency_eV": 1.34, "highest_plasma_frequency_eV": 2.56, "resistivity_times_mean_free_path_along_best_axis_1e-16_ohm_m2": 17.8, "resistivity_times_mean_free_path_along_worst_axis_1e-16_ohm_m2": 63.2, "spin_polarisation_of_current_percent": 44}, "ground_state": {"method": "r²SCAN", "program": "dft", "energy_above_hull_meV_per_atom": 124, "magnetic_order": "ferromagnetic"}, "notes_on_the_results": {"notes": ["The plasma frequency is 1.34 eV in the ab plane and 2.56 along c, with a root mean square of 1.84.", "The resistivity times λ is 63.2 × 10⁻¹⁶ Ω m² in the ab plane and 17.8 along c, with a harmonic mean of 34.2.", "The mean plasma frequency is 1.56 eV for the majority spin and 0.97 eV for the minority spin, which add in squares. In these sums the two spins have 0.18 and 0.19 states per eV and atom, with root-mean-square velocities of 2.56 and 1.56 × 10⁵ m/s. With one relaxation time, the current's spin polarisation is 44%, in favour of the majority spin."]}, "run_times": {"this_property": ["r²SCAN single point with band energies, 3 runs (11 atoms, 896 k-points, spin-polarised): from 24 s (bands at 140 k-points) to 71 s (bands at 320 k-points) on 16 vCPUs, summing to 2.1 min.", "BoltzTraP2, band interpolation and Boltzmann transport, 2 runs (11 atoms, 12 bands): 4 s (56 irreducible k-points) and 5 s (140 irreducible k-points) on 4 vCPUs (AMD EPYC).", "Together these used 34 vCPU-minutes."]}}